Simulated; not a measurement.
{"formula": "CaSn5Se6", "space_group": "C2/m", "property": "Bader charges", "method": {"name": "r²SCAN+rVV10, with Bader's analysis of the density", "program": "our DFT code", "known_error": "In our tests on over 100 crystals, our DFT code's and VASP's mean charges of an element differed by 0.01 e in the median, and by about 0.3 e at most, in perchlorates, where our DFT code's match a calculation with all the electrons."}, "notes": ["A Bader charge is not an oxidation state: in a salt it's usually smaller, and in an alloy it also counts how the atoms share the space.", "Our own script averages the atoms' charges, and gives any maximum of the density on a bond between two like atoms of a non-metal or metalloid to those atoms.", "The values leave out spin–orbit coupling."], "caution": "The crystal's structure or ground state is in some doubt; see the notes after the results.", "structure": {"cell": {"a": 7.338, "b": 12.709, "c": 7.345, "beta": 109.46}, "sites": [["Ca", "2a", 0, 0, 0], ["Sn", "2d", 0, 0.5, 0.5], ["Sn", "4g", 0, 0.3305, 0], ["Sn", "4h", 0, 0.1631, 0.5], ["Se", "4i", 0.2458, 0, 0.7501], ["Se", "8j", 0.2461, 0.1648, 0.2457]], "relaxed_in": "r²SCAN+rVV10", "starting_structure": "a calculated one from the Alexandria database"}, "values": {"mean_charges_e": {"Ca": 1.48, "Sn": 0.93, "Se": -1.02}, "mean_basin_volumes_Å3": {"Ca": 14.1, "Sn": 23.7, "Se": 31.7}}, "ground_state": {"method": "r²SCAN+rVV10", "program": "our DFT code", "energy_above_hull_meV_per_atom": 54, "magnetic_order": "none"}, "notes_on_the_results": {"notes": ["The remaining notes are on the crystal's structure and ground state.", "In r²SCAN+rVV10, a gap as narrow as this crystal's is often half the real one, or less."]}, "run_times": {"this_property": ["Our DFT code, r²SCAN+rVV10 single point with Bader charges (12 atoms, 5×5×5 k-mesh): 13 s on 16 vCPUs (AMD EPYC)."]}}